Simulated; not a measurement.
{"formula": "V7Ni", "space_group": "Im-3m", "property": "magnetic ground state among collinear orders", "method": {"name": "r²SCAN", "program": "dft", "known_error": "On metals of V to Ni other than oxides and halides in our tests, it told rightly whether a magnet has a net moment or is an antiferromagnet in 82 of 96, made strong magnets' net moments 14% too large on average, and gave moments to 13 of 22 that have no magnetic order. Its competing phases and elements may have used any of our builds. Put on one zero, their energies agreed within 0.13 meV per atom in nine of ten, but about one magnetic run in fifty ended in another state."}, "notes": ["The moments are spins alone, and a site's is that within a sphere whose radius is about 0.4 of its atom's shortest bond.", "A label such as V2 counts that element's sites, in the structure's order.", "Plain r²SCAN's moments in the antiferromagnetic metals that we tested were about right where the measured ones are large, but 1 to 2 μB too high where those are about 2 μB or less. Plain r²SCAN also gives moments, small or large, to many metals that have no magnetic order."], "caution": "Some of these results are doubtful; see the notes after them.", "structure": {"cell": {"a": 5.901}, "sites": [["V", "6b", 0, 0.5, 0.5], ["V", "8c", 0.25, 0.25, 0.25], ["Ni", "2a", 0, 0, 0]], "relaxed_in": "r²SCAN", "starting_structure": "a calculated one, made by putting other elements into a structure from the Materials Project or the Crystallography Open Database and relaxing it with the learned potential PET-OMat"}, "values": {"magnetic_order": "antiferromagnetic", "kind_of_order_is_decided_in_this_method": true, "net_moment_μB_per_formula_unit": 0.0, "site_moments_μB": {"V2": [0.49, -0.49]}, "list_of_orders": [{"order": "the ground state's order (spins opposed in 1/3 of the V2–V2 pairs at 2.95 Å)", "energy_meV_per_magnetic_atom": -5.5}, {"order": "no moments", "energy_meV_per_magnetic_atom": -0.2}, {"order": "parallel spins (0.2 μB on V and 0.3 μB on Ni)", "energy_meV_per_magnetic_atom": 0}]}, "ground_state": {"method": "r²SCAN", "program": "dft", "energy_above_hull_meV_per_atom": 33}, "notes_on_the_results": {"notes": ["By their coarse meshes of k-points, the list's energies can be several meV off.", "Another structure of this formula, one from Alexandria in space group I4/mmm, lies 11 meV per atom below the crystal.", "Spins are opposed in 1/3 of the V2–V2 pairs at 2.95 Å and in 2/3 at 4.17 Å. The spins form alternating (100) layers, 3.0 Å apart. DFT often gives a metal weak moments that the real one lacks, so this one's may not be real.", "This is the lowest state found from nine collinear starts. The list's distances and energies, per magnetic atom, are from rougher runs with fewer k-points, on the structure relaxed from parallel spins. With the two compared states relaxed and with the full k-points, this state lies 6.5 meV per magnetic atom below parallel spins. The atoms that count as magnetic here are 4/7 of the V.", "In its magnetic order, a distortion strains the crystal by up to 0.3%, which is averaged out in the structure that is given."]}}